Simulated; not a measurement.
{"formula": "FrRbAu2", "space_group": "Amm2", "property": "spin–orbit splittings at the band edges", "method": {"name": "r²SCAN with spin–orbit coupling", "program": "dft", "known_error": "In our tests on 11 semiconductors with no atom heavier than tellurium, r²SCAN's split-off energies were typically 5% under the measured ones (in Carrier and Wei, arXiv:cond-mat/0403409), while its gaps are usually too narrow, and its spin splittings have had only one test against measurement (Sakano et al., arXiv:1205.3005)."}, "notes": ["The bands, and so the gap, were made self-consistent with spin–orbit coupling, with no atom moved.", "Coordinates of k are in the reciprocal axes of the conventional cell.", "The remaining notes are on the crystal's structure and ground state.", "Nearly all the compounds of Fr from which the hull is built are copies of like elements' compounds, so a missing competing phase is likelier than usual.", "The ground state's two gaps alone don't show whether spin–orbit coupling has inverted the bands.", "In an intermetallic compound, boride, carbide or silicide of a transition metal, the gap in r²SCAN can be too wide as well as too narrow.", "With spin–orbit coupling a gap in r²SCAN is usually too narrow, unless the bands are inverted, so it needn't be nearer the real one than the gap without."], "caution": "Some of these results are doubtful; see the notes after them.", "values": {"r²SCAN_gap_without_the_coupling_eV": 0.24, "r²SCAN_gap_with_the_coupling_eV": 0.07, "valence_top_at": "near k = (0, 0.44, 0)", "conduction_bottom_at": "near k = (0.33, 0, 1)", "valence_spin_splitting_meV": 240, "conduction_spin_splitting_meV": 39}, "structure": {"cell": {"a": 4.941, "b": 4.975, "c": 12.672}, "sites": [["Fr", "2a", 0, 0, 0], ["Rb", "2b", 0.5, 0, 0.2832], ["Au", "2a", 0, 0, 0.7092], ["Au", "2b", 0.5, 0, 0.5891]], "relaxed_in": "r²SCAN", "starting_structure": "a guess, made by putting other elements into another crystal's structure, with its cell estimated from like compounds, by learned potentials and a fit to DFT's volumes"}, "ground_state": {"method": "r²SCAN", "program": "dft", "energy_above_hull_meV_per_atom": 10, "magnetic_order": "none"}, "notes_on_the_results": {"notes": ["In so narrow a gap the coupling may have inverted the bands, which this calculation doesn't check.", "Without the coupling, neither edge is a threefold level that lies clear of the other bands, so no split-off energy is given.", "Spins at the valence edge: the band's two branches lie 236 meV apart, with their spins along [1 0 0]. The edge is a valley away from the k-points at which time reversal makes them meet, so it has no linear coefficient. Of such points the band comes nearest to the edge at the zone-boundary point k = (0, 0.5, 0.5), 374 meV lower, near which its branches part by 2αk, with α of 0.50 eV Å along [0 2 −3], 0.22 along [1 0 0], and next to nothing at right angles to both.", "Spins at the conduction edge: the band's two branches lie 39 meV apart, with their spins along [0 1 0]. The edge is a valley away from the k-points at which time reversal makes them meet, so it has no linear coefficient."]}, "run_times": {"this_property": ["r²SCAN+SOC single point with band energies (4 atoms, 120 k-points, with a search for the band edges over many further k-points): 79 s on 16 vCPUs (Intel Xeon)."]}}